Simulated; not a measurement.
{"material": "amorphous Nb₀.₈Zr₀.₂O₂.₄ on monolayer WSe₂", "family": "amorphous insulators on monolayer channels", "design": {"channel": "WSe2", "host": "Nb", "guest": "Zr", "share": 0.2, "nitrogen": 0}, "what": "one periodic stack of amorphous Nb₀.₈Zr₀.₂O₂.₄ and monolayer WSe₂, with two interfaces", "formula": "Nb28W12Zr7H8O88Se24", "method": "A stack is periodic, with one perfect trigonal prismatic sheet of 12 formula units between the two faces of a film of the insulator. The film was melted and quenched alone by the learned potential PET-MAD, with every mass set to 25 u, and four hydrogens on each face, which extra anions balance (two H₂O in an oxide). Restraints kept it within 21 Å, the anions apart, and each hydrogen on an anion near its face. That potential, with D3's dispersion, laid the sheet on the film and set the stack's height. Then r²SCAN+rVV10 relaxed its atoms for up to about eight steps at Γ, and r²SCAN at one other k-point lined up the sheet and the film's middle by the potentials at their atoms. The insulator's edges are medians over 6 cells of the glass alone, which PET-MAD quenched and r²SCAN relaxed. They are from PBE0 with 1/ε∞ of exact exchange, in one snapshot of PET-MAD's zero-point and 300 K vibrations. The sheet is cut from the 2H crystal, as r²SCAN+rVV10 relaxes that. Its edges are the free sheet's in HSE06, each moved as spin–orbit coupling moves r²SCAN's. The code is our DFT code, but for the crystal, the spin–orbit shifts and the glass's ε∞, which are VASP's.", "check_against_measurements": {"summary": "This method failed its check, against 20 barriers for holes by photoemission on MoS₂ and WS₂ of one or more layers. A change of insulator was 1.31 eV off (root mean square), where 0.5 was allowed and predicting no change gives 1.28. The values were 1.0 eV off, and the worst, one each of TiO₂ and ZnO, 2.5 eV. Three changes of channel on silica were 0.95 eV off, against 0.57. Six conduction edges by internal photoemission were from 0.4 eV too low to 1.4 eV too high. These figures are from before hydrogen was tethered to the anions in the melt. The channel's gap, which the barrier for electrons subtracts, is unchecked, as are the density, the permittivity and the bonds.", "properties": {}}, "caveats": ["The barriers rest on the dipoles of the film's faces, which the potential and the assumed amount of hydrogen set, and the standard errors leave that out. The potential feels no long-range field, and nothing keeps a film unpolarised. So a stack's barriers are for the film's middle, between faces whose own can differ by 2 eV. An insulator that is grown on a sheet may meet it quite differently, and its screening of the sheet's gap isn't included.", "A stack has a gap if r²SCAN gives it over 0.3 eV at its one k-point. The others are averaged in, and the mean is unsound if they are the majority.", "By our own rule, a cell is partly crystallised if its cations' strongest Bragg peak is over half a perfect crystal's. Glassy ones have 0.15 to 0.4 of it, and some lie between.", "The hybrid's gaps of these glasses can miss those of real films by about 2 eV either way. Silica's is 9.9 eV against a measured 8.9 (Afanas'ev and Stesmans, 2000).", "The quick quench leaves defects in some films, such as molecules of water, or silicon with under four anions."], "this_stack": {"electron_barrier_ev": -0.848, "hole_barrier_ev": 4.202, "r2scan_gap_at_one_k_point_ev": 0.536}, "mean_of_all_stacks": {"electron_barrier_ev": -0.336, "hole_barrier_ev": 3.692, "percent_with_a_gap": 93.75}, "partly_crystallised": false, "strongest_bragg_peak_of_the_cations": 0.354, "closest_pair_across_without_hydrogen": {"atoms": "Se–O", "angstrom": 2.98}, "hydrogens_on_no_anion": 0, "oxygens_with_two_or_more_hydrogens": 2, "quench_ps": 14.7, "structure_from_learned_potential": {"lattice_angstrom": [[11.424, 0.0, 0.0], [-5.712, 9.894, 0.0], [0.0, 0.0, 25.744]], "sites_fractional": [["W", 0.152, 0.649, 0.0642], ["Se", 0.8163, 0.3126, 0.0025], ["Se", 0.8189, 0.3164, 0.1304], ["W", 0.3185, 0.9834, 0.0661], ["Se", 0.9845, 0.6484, 0.0001], ["Se", 0.9854, 0.6486, 0.1285], ["W", 0.152, 0.1489, 0.0656], ["Se", 0.8184, 0.816, 0.0006], ["Se", 0.8182, 0.8157, 0.1295], ["W", 0.3175, 0.4821, 0.0651], ["Se", 0.9853, 0.1486, 0.0008], ["Se", 0.985, 0.1485, 0.1303], ["W", 0.4848, 0.8163, 0.0655], ["Se", 0.1505, 0.4812, 0.0002], ["Se", 0.151, 0.4828, 0.129], ["W", 0.4845, 0.3155, 0.0659], ["Se", 0.1526, 0.9826, 0.0008], ["Se", 0.1505, 0.9817, 0.1303], ["W", 0.651, 0.6494, 0.065], ["Se", 0.3186, 0.3155, 0.0009], ["Se", 0.3177, 0.3164, 0.1303], ["W", 0.818, 0.9824, 0.0654], ["Se", 0.484, 0.6497, 0.0005], ["Se", 0.4841, 0.6487, 0.1297], ["W", 0.65, 0.1477, 0.0667], ["Se", 0.3193, 0.8183, 0.0012], ["Se", 0.3171, 0.8148, 0.1299], ["W", 0.8179, 0.4817, 0.0651], ["Se", 0.4854, 0.1492, 0.0015], ["Se", 0.4838, 0.1494, 0.1313], ["W", 0.9853, 0.8162, 0.0651], ["Se", 0.6514, 0.4818, 0.0008], ["Se", 0.6524, 0.4836, 0.1298], ["W", 0.985, 0.3147, 0.0655], ["Se", 0.6514, 0.9831, 0.0011], ["Se", 0.6514, 0.9811, 0.1306], ["O", 0.8634, 0.9616, 0.5854], ["O", 0.3279, 0.4422, 0.7538], ["O", 0.7321, 0.0963, 0.5219], ["O", 0.562, 0.5545, 0.3671], ["O", 0.1124, 0.4678, 0.8295], ["Nb", 0.5979, 0.341, 0.5058], ["O", 0.7114, 0.8263, 0.5039], ["Nb", 0.2787, 0.1856, 0.4086], ["O", 0.2908, 0.0221, 0.435], ["O", 0.5015, 0.0576, 0.77], ["O", 0.6342, 0.1645, 0.4253], ["Nb", 0.1664, 0.3182, 0.4886], ["O", 0.1076, 0.0981, 0.3859], ["Zr", 0.2323, 0.0166, 0.6664], ["O", 0.5052, 0.301, 0.4399], ["Zr", 0.9159, 0.3263, 0.6767], ["Nb", 0.0239, 0.6503, 0.6473], ["Nb", 0.2177, 0.6139, 0.2887], ["O", 0.898, 0.6812, 0.3255], ["Nb", 0.4021, 0.3166, 0.7162], ["O", 0.2121, 0.172, 0.7125], ["Nb", 0.7975, 0.1865, 0.4542], ["O", 0.9186, 0.4637, 0.6296], ["Nb", 0.0494, 0.8314, 0.2776], ["Nb", 0.7155, 0.9694, 0.6915], ["O", 0.2262, 0.9033, 0.7265], ["O", 0.79, 0.8111, 0.3792], ["Nb", 0.5697, 0.6477, 0.5191], ["O", 0.4578, 0.9755, 0.3638], ["O", 0.9087, 0.3433, 0.4092], ["Zr", 0.9197, 0.4633, 0.8234], ["O", 0.4046, 0.204, 0.353], ["Nb", 0.2768, 0.028, 0.5264], ["O", 0.5209, 0.7593, 0.3787], ["O", 0.7983, 0.6396, 0.6569], ["O", 0.8715, 0.7663, 0.764], ["O", 0.9769, 0.4196, 0.7465], ["O", 0.0689, 0.2465, 0.7669], ["O", 0.9591, 0.2053, 0.3235], ["O", 0.6048, 0.9454, 0.6226], ["O", 0.074, 0.9927, 0.7944], ["O", 0.2472, 0.8489, 0.8227], ["O", 0.2995, 0.8712, 0.5395], ["O", 0.1378, 0.71, 0.2482], ["O", 0.7156, 0.9647, 0.3097], ["O", 0.8777, 0.731, 0.557], ["O", 0.2824, 0.5556, 0.3496], ["Nb", 0.9753, 0.7324, 0.4987], ["O", 0.4818, 0.2927, 0.7748], ["Nb", 0.5918, 0.5158, 0.6235], ["O", 0.9979, 0.6564, 0.8276], ["O", 0.2888, 0.3654, 0.4171], ["O", 0.8815, 0.4304, 0.8985], ["O", 0.0555, 0.825, 0.6251], ["Nb", 0.5376, 0.8834, 0.331], ["O", 0.2311, 0.0696, 0.5872], ["O", 0.5411, 0.8588, 0.7274], ["O", 0.7439, 0.8338, 0.6738], ["O", 0.3708, 0.949, 0.6367], ["O", 0.2329, 0.5175, 0.2409], ["O", 0.1974, 0.6931, 0.6401], ["O", 0.297, 0.655, 0.7552], ["O", 0.1759, 0.3461, 0.5594], ["Nb", 0.3872, 0.8188, 0.6038], ["O", 0.4475, 0.513, 0.571], ["Nb", 0.2801, 0.8643, 0.4018], ["O", 0.8518, 0.1336, 0.6593], ["O", 0.4082, 0.7757, 0.2827], ["O", 0.0433, 0.6298, 0.5328], ["O", 0.1218, 0.7406, 0.4481], ["O", 0.2248, 0.2609, 0.2794], ["Nb", 0.8983, 0.3222, 0.3374], ["O", 0.1674, 0.4915, 0.4714], ["Nb", 0.6295, 0.2456, 0.7668], ["Nb", 0.7539, 0.605, 0.7349], ["O", 0.8571, 0.6572, 0.4408], ["Nb", 0.6963, 0.9416, 0.5564], ["O", 0.9664, 0.7855, 0.2185], ["Zr", 0.8919, 0.0038, 0.3498], ["Zr", 0.2728, 0.4924, 0.6138], ["O", 0.2529, 0.6848, 0.8946], ["O", 0.6088, 0.3993, 0.5815], ["Zr", 0.0697, 0.8085, 0.7779], ["O", 0.4124, 0.6851, 0.6469], ["O", 0.6695, 0.6978, 0.5943], ["Nb", 0.0222, 0.0679, 0.7444], ["O", 0.9776, 0.9433, 0.3003], ["Zr", 0.449, 0.6403, 0.7201], ["O", 0.2394, 0.1913, 0.4862], ["O", 0.0864, 0.9168, 0.5014], ["O", 0.722, 0.2466, 0.7079], ["O", 0.2203, 0.9907, 0.2654], ["O", 0.7084, 0.2388, 0.3237], ["O", 0.4144, 0.4663, 0.6641], ["Nb", 0.2084, 0.6607, 0.4949], ["Nb", 0.4172, 0.5616, 0.3933], ["O", 0.4779, 0.8426, 0.8328], ["O", 0.6294, 0.5337, 0.4972], ["Nb", 0.5847, 0.2558, 0.3755], ["O", 0.8335, 0.0149, 0.7506], ["Nb", 0.1547, 0.4382, 0.764], ["O", 0.509, 0.8049, 0.5464], ["O", 0.7577, 0.4697, 0.7754], ["O", 0.4642, 0.1612, 0.5264], ["O", 0.6018, 0.4369, 0.6894], ["O", 0.0211, 0.4848, 0.3085], ["O", 0.2718, 0.6295, 0.5607], ["O", 0.1858, 0.785, 0.3434], ["O", 0.6038, 0.6243, 0.7493], ["O", 0.7393, 0.2614, 0.8196], ["Nb", 0.8791, 0.8275, 0.6212], ["O", 0.4135, 0.1943, 0.6725], ["Nb", 0.7735, 0.6417, 0.3761], ["O", 0.7987, 0.0602, 0.4135], ["O", 0.3457, 0.771, 0.4434], ["O", 0.0086, 0.9663, 0.68], ["O", 0.44, 0.6016, 0.4658], ["O", 0.9939, 0.6569, 0.7173], ["O", 0.7043, 0.4364, 0.3723], ["O", 0.7531, 0.3445, 0.4971], ["O", 0.9893, 0.2181, 0.4795], ["Nb", 0.4016, 0.8656, 0.7795], ["O", 0.134, 0.4148, 0.6731], ["H", 0.0976, 0.6738, 0.2148], ["H", 0.1356, 0.236, 0.2919], ["H", 0.237, 0.082, 0.2704], ["H", 0.2523, 0.3453, 0.2615], ["H", 0.8154, 0.3388, 0.9069], ["H", 0.2336, 0.7931, 0.8543], ["H", 0.204, 0.5998, 0.8755], ["H", 0.3467, 0.7226, 0.8842]]}, "structure_after_r2scan": {"lattice_angstrom": [[11.424, 0.0, 0.0], [-5.712, 9.894, 0.0], [0.0, 0.0, 25.744]], "sites_fractional": [["W", 0.1379, 0.6217, 0.067], ["Se", 0.802, 0.2856, 0.0044], ["Se", 0.8049, 0.2884, 0.1326], ["W", 0.3047, 0.9567, 0.0682], ["Se", 0.9713, 0.6225, 0.0025], ["Se", 0.9718, 0.622, 0.1318], ["W", 0.1378, 0.1219, 0.0675], ["Se", 0.8045, 0.7888, 0.0027], ["Se", 0.8039, 0.7885, 0.1322], ["W", 0.304, 0.4555, 0.0675], ["Se", 0.9711, 0.1212, 0.0025], ["Se", 0.9714, 0.1218, 0.1326], ["W", 0.4721, 0.7886, 0.0682], ["Se", 0.1375, 0.4551, 0.0021], ["Se", 0.1365, 0.4545, 0.1317], ["W", 0.4716, 0.2889, 0.068], ["Se", 0.1383, 0.9554, 0.0027], ["Se", 0.1375, 0.956, 0.1324], ["W", 0.6375, 0.6218, 0.0675], ["Se", 0.3051, 0.2887, 0.0029], ["Se", 0.3041, 0.2889, 0.1326], ["W", 0.8042, 0.9553, 0.0677], ["Se", 0.4708, 0.6223, 0.0027], ["Se", 0.4709, 0.621, 0.1328], ["W", 0.6358, 0.12, 0.0687], ["Se", 0.3063, 0.791, 0.0039], ["Se", 0.3048, 0.7886, 0.1325], ["W", 0.8045, 0.4556, 0.0676], ["Se", 0.4711, 0.122, 0.0032], ["Se", 0.4704, 0.1223, 0.1336], ["W", 0.9714, 0.7891, 0.0677], ["Se", 0.6379, 0.4549, 0.0027], ["Se", 0.6384, 0.4561, 0.1327], ["W", 0.9716, 0.2879, 0.0674], ["Se", 0.6372, 0.955, 0.0031], ["Se", 0.6381, 0.9545, 0.1334], ["O", 0.8683, 0.9705, 0.5842], ["O", 0.3304, 0.4477, 0.752], ["O", 0.7391, 0.1078, 0.5221], ["O", 0.5647, 0.5631, 0.3669], ["O", 0.1149, 0.4714, 0.8279], ["Nb", 0.6005, 0.3475, 0.5035], ["O", 0.7158, 0.8365, 0.5028], ["Nb", 0.2857, 0.1988, 0.4072], ["O", 0.295, 0.0331, 0.4354], ["O", 0.5032, 0.0632, 0.7659], ["O", 0.6369, 0.1756, 0.4264], ["Nb", 0.1702, 0.3267, 0.4874], ["O", 0.112, 0.1089, 0.3876], ["Zr", 0.2344, 0.025, 0.6649], ["O", 0.5081, 0.3102, 0.4381], ["Zr", 0.9201, 0.3336, 0.6748], ["Nb", 0.0278, 0.6583, 0.6435], ["Nb", 0.2245, 0.6202, 0.287], ["O", 0.9, 0.6861, 0.327], ["Nb", 0.405, 0.3241, 0.7154], ["O", 0.2151, 0.1777, 0.711], ["Nb", 0.8014, 0.196, 0.4534], ["O", 0.9235, 0.4712, 0.6273], ["Nb", 0.0561, 0.8358, 0.2789], ["Nb", 0.7187, 0.9754, 0.6918], ["O", 0.2253, 0.9084, 0.7234], ["O", 0.7951, 0.8165, 0.3819], ["Nb", 0.5749, 0.6569, 0.5177], ["O", 0.4634, 0.9865, 0.3647], ["O", 0.9132, 0.3511, 0.4082], ["Zr", 0.9195, 0.4626, 0.8235], ["O", 0.4075, 0.2075, 0.3523], ["Nb", 0.2791, 0.0365, 0.5248], ["O", 0.5265, 0.7715, 0.3795], ["O", 0.7985, 0.6456, 0.6539], ["O", 0.8717, 0.7695, 0.7633], ["O", 0.9805, 0.4256, 0.7448], ["O", 0.0723, 0.2529, 0.765], ["O", 0.9666, 0.2124, 0.3248], ["O", 0.6089, 0.9513, 0.6218], ["O", 0.0772, 0.9987, 0.7931], ["O", 0.2483, 0.8523, 0.8197], ["O", 0.3025, 0.8805, 0.5381], ["O", 0.1448, 0.7167, 0.2483], ["O", 0.7237, 0.9705, 0.3099], ["O", 0.8795, 0.7374, 0.5563], ["O", 0.2872, 0.567, 0.3505], ["Nb", 0.9789, 0.739, 0.498], ["O", 0.4859, 0.3014, 0.7732], ["Nb", 0.5959, 0.5237, 0.6219], ["O", 0.9994, 0.6571, 0.8225], ["O", 0.2928, 0.3763, 0.4173], ["O", 0.8834, 0.4367, 0.8966], ["O", 0.0583, 0.8341, 0.6228], ["Nb", 0.5468, 0.8959, 0.3312], ["O", 0.2358, 0.0798, 0.586], ["O", 0.5438, 0.863, 0.7264], ["O", 0.7458, 0.8388, 0.673], ["O", 0.3761, 0.9582, 0.6347], ["O", 0.2444, 0.5237, 0.2414], ["O", 0.2015, 0.7021, 0.6392], ["O", 0.3001, 0.6601, 0.7539], ["O", 0.1783, 0.3554, 0.5581], ["Nb", 0.3941, 0.8286, 0.603], ["O", 0.4518, 0.5219, 0.5697], ["Nb", 0.2865, 0.8778, 0.4017], ["O", 0.8544, 0.1388, 0.6592], ["O", 0.4146, 0.7849, 0.2851], ["O", 0.0496, 0.6409, 0.5339], ["O", 0.1269, 0.7505, 0.4481], ["O", 0.2365, 0.2708, 0.2905], ["Nb", 0.9032, 0.3274, 0.3363], ["O", 0.1733, 0.5019, 0.4708], ["Nb", 0.6314, 0.2507, 0.7632], ["Nb", 0.7594, 0.6093, 0.7325], ["O", 0.8587, 0.6561, 0.4415], ["Nb", 0.7007, 0.9512, 0.5554], ["O", 0.9675, 0.7872, 0.2219], ["Zr", 0.8976, 0.0094, 0.3509], ["Zr", 0.2774, 0.5002, 0.6123], ["O", 0.2403, 0.6945, 0.8917], ["O", 0.611, 0.4073, 0.5795], ["Zr", 0.0709, 0.8129, 0.7759], ["O", 0.4161, 0.6927, 0.6458], ["O", 0.6713, 0.7079, 0.5925], ["Nb", 0.0262, 0.0756, 0.7438], ["O", 0.9815, 0.9456, 0.3045], ["Zr", 0.4539, 0.6465, 0.7189], ["O", 0.2466, 0.2029, 0.4857], ["O", 0.088, 0.9245, 0.5005], ["O", 0.7261, 0.2552, 0.7043], ["O", 0.2199, 0.0009, 0.2657], ["O", 0.7114, 0.2379, 0.3233], ["O", 0.4195, 0.4745, 0.6625], ["Nb", 0.2147, 0.6719, 0.4942], ["Nb", 0.4217, 0.5731, 0.3931], ["O", 0.4813, 0.8514, 0.8314], ["O", 0.6309, 0.5411, 0.4955], ["Nb", 0.5882, 0.2583, 0.3728], ["O", 0.836, 0.0183, 0.75], ["Nb", 0.1583, 0.4465, 0.7625], ["O", 0.513, 0.8191, 0.544], ["O", 0.7601, 0.4732, 0.7726], ["O", 0.4674, 0.1687, 0.5247], ["O", 0.6057, 0.4426, 0.6874], ["O", 0.0284, 0.4886, 0.3076], ["O", 0.2778, 0.6393, 0.56], ["O", 0.1887, 0.7996, 0.3444], ["O", 0.6067, 0.6274, 0.7462], ["O", 0.7418, 0.2626, 0.8145], ["Nb", 0.882, 0.8362, 0.6201], ["O", 0.4176, 0.2015, 0.6719], ["Nb", 0.7752, 0.6466, 0.3766], ["O", 0.7936, 0.0652, 0.4135], ["O", 0.3503, 0.7809, 0.4428], ["O", 0.0102, 0.973, 0.6785], ["O", 0.4428, 0.6127, 0.4659], ["O", 0.9914, 0.6624, 0.7133], ["O", 0.7041, 0.4388, 0.3693], ["O", 0.7585, 0.3562, 0.4965], ["O", 0.9931, 0.2261, 0.4773], ["Nb", 0.4037, 0.872, 0.7787], ["O", 0.1391, 0.4236, 0.6718], ["H", 0.1073, 0.6853, 0.2139], ["H", 0.1446, 0.2522, 0.2948], ["H", 0.2388, 0.0927, 0.2717], ["H", 0.2733, 0.3421, 0.2648], ["H", 0.8359, 0.3625, 0.9206], ["H", 0.2344, 0.7937, 0.8517], ["H", 0.1987, 0.6062, 0.8749], ["H", 0.3359, 0.7246, 0.8928]]}, "definitions": "The barrier for holes is the channel's valence edge less the insulator's, and that for electrons is the insulator's conduction edge less the channel's. By our own rule, the glass's valence edge passes over one filled level for every 20 anions, which in oxides usually puts it 0.2 to 0.7 eV under the highest, and with nitrogen can put it further. Its conduction edge passes over up to as many empty levels that are spread over fewer than ten atoms.", "run_times": ["r²SCAN and HSE06 on the channel in our DFT code, 2 runs (3 to 12 atoms): 24 to 45 s each on 16 vCPUs (AMD EPYC, Intel Xeon).", "melt, quench and vibrations of the glass with PET-MAD, 6 runs (102 atoms): 2,192 to 2,818 s each on 4 vCPUs (AMD EPYC).", "r²SCAN relaxation of the glass in our DFT code, 6 runs (102 atoms): 332 to 921 s each on 16 vCPUs (AMD EPYC, Intel Xeon).", "levels of the glass in our DFT code, once with HSE06 and twice with dielectric-dependent PBE0, 6 runs (102 atoms): 300 to 539 s each on 16 vCPUs (AMD EPYC).", "melt and quench of the film with PET-MAD, 16 runs (131 atoms): 1,866 to 2,802 s each on 4 vCPUs (AMD EPYC).", "relaxation of the sheet on the film with PET-MAD and D3, 16 runs (167 atoms): 266 to 1,051 s each on 4 vCPUs (AMD EPYC).", "r²SCAN+rVV10 relaxation of the stack in our DFT code, 16 runs (167 atoms): 84 to 233 s each on 16 vCPUs (AMD EPYC, Intel Xeon)."]}